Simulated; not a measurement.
{"formula": "BaAg2PdF6", "space_group": "C2/m", "property": "point defect", "of": {"defect": "Ag on Ba's site"}, "method": {"name": "r²SCAN supercell at one k-point, searched from several starting structures in PBEsol, corrected for its size, and set against HSE06's band edges", "program": "VASP 6.6.1, with our DFT code for the band edges and the permittivity, and pydefect 0.10.1 for the correction"}, "notes": ["Charges from +1 to −3 were calculated, in a supercell of 60 atoms whose images lie 9.9 Å apart. There, at one mean-value k-point, away from Γ, VASP relaxed 18 defect structures with PBEsol, and then, with r²SCAN, the best at each charge that the defect held. A relaxation stops, often at its first step in the second functional, once it is predicted to gain under 4 meV more in the first or 8 meV in the second, and that gain is counted. One that runs out of steps may have up to 50 meV left. The size correction (after Kumagai and Oba) uses a static permittivity of 6.7 to 9.4 by axis.", "Only the nearest neighbours are listed, so longer bonds may be left out.", "The remaining notes are on the crystal's structure and ground state.", "r²SCAN puts Cu's and Ag's filled d levels too high, so such a compound's gap is typically 1 to 2 eV too narrow, and can close."], "caution": "Some of these results are doubtful; see the notes after them.", "values": {"stable_charges": null, "transition_levels": null, "formation_energy_with_fermi_level_at_valence_band_top_eV": null, "formation_energy_with_fermi_level_in_mid_gap_eV": null}, "structure": {"cell": {"a": 9.145, "b": 5.772, "c": 6.689, "beta": 114.13}, "sites": [["Ag", "4i", 0.213, 0, 0.6998], ["Ba", "2a", 0, 0, 0], ["Pd", "2d", 0, 0.5, 0.5], ["F", "4e", 0.25, 0.25, 0], ["F", "8j", 0.0815, 0.2552, 0.3659]], "relaxed_in": "r²SCAN", "starting_structure": "a calculated one from the Alexandria database"}, "ground_state": {"method": "r²SCAN", "program": "our DFT code", "energy_above_hull_meV_per_atom": 66, "magnetic_order": "none"}, "notes_on_the_results": {"notes": ["The band edges are HSE06's, by our DFT code, 3.3 eV apart. Aligned by the mean electrostatic potential, HSE06's valence-band top lies 0.98 eV below r²SCAN's, and its conduction-band bottom 0.90 eV above r²SCAN's, whose gap is 1.41 eV with the supercell's settings. Unless it is said below, a deep level stays put while those edges move, so its depth changes by that edge's shift.", "The defect's levels aren't settled, since at a charge of +1 the whole cell rearranged. Started from the same rearrangement, the perfect supercell gains nothing that matters in PBEsol, so the rearrangement is the defect's own, and reaches too far for this cell.", "The study goes on without counting those runs of the defect, so none of the numbers below is settled. As the Fermi level rises through the gap, the defect's charge goes from 0 to −1. (0/−1) lies 1.24 eV above the valence-band top and 2.05 eV below the conduction-band bottom. A missing state could only deepen the acceptor level.", "At a charge of −1, it has 4 F at 2.22 to 2.51 Å, where Ba had 8 F at 2.70 Å (of which 4 F are now 3.38 to 3.62 Å away), and lies 1.1 Å off the site. At a charge of 0, with one unpaired electron and 64% of the atoms' spin on six Ag and one F, it has 8 F at 2.58 to 2.80 Å and 2 Ag at 3.01 Å, where Ba had 8 F at 2.70 Å.", "Formation energy, not settled: −0.15 eV with the Fermi level in mid-gap (0.25 eV at the valence-band top and −1.80 eV at the conduction-band bottom), under the conditions of growth that favour the defect most, with chemical potentials, counted from the elements at 0 K, of −0.33 eV for Ag and −8.58 eV for Ba, in equilibrium with solid AgF from our own calculations, solid Ag₂PdF₄ (structure by analogy), solid Ba₂PdF₆ from the Materials Project and solid BaPdF₆ (structure by analogy). Under the conditions that favour it least, it costs 0.02 eV more. Where the energy is below zero, the defect would form until it had moved the Fermi level. These energies put the crystal 66 meV per atom above its competing phases of other formulas, so it is taken as level with them, which narrows the chemical potentials' range or fixes them.", "At a charge of 0 the defect can capture an electron from the conduction-band bottom, which frees 2.05 eV. Its luminescence isn't settled, since its levels aren't, so these numbers are only for information. The atoms then move, by 15.2 amu^½ Å in mass-weighted distance, and give 0.45 eV to phonons, so the emission peaks at 1.59 eV. Of that relaxation, 0.37 eV is the correction for the cell's size, mostly for the ions' polarisation beyond it. The motion and its forces are only those within the cell. By the forces that set off that motion, the phonons' mean energy is 35 meV, and so the Huang–Rhys factor is 13. That makes the band 0.30 eV wide at half its height in the cold, and 0.39 eV at 300 K. The two states' parabolas cross 1.4 eV up, which is the classical barrier to capture without light. Any error in HSE06's gap passes into these energies.", "At a charge of +1 at least one starting structure didn't settle, or rearranged the whole cell, and is left out. Where Ag has a partly filled d or f shell, its levels are less sure, since r²SCAN misplaces such a shell. Not every starting structure settled in the search for a distortion that traps a hole at a charge of −1, so a lower state at a charge of 0 may have been missed.", "These further numbers aren't settled. At a charge of 0 the search for a trapped hole found one that is bound by 1.45 eV, but its level reached the gap's other edge, where this method can't follow it. The distortion that traps the hole costs 0.88 eV, so that its light would peak at 0.97 eV."], "on_the_method": {"known_error": "This sort of defect wasn't checked systematically, but donors' levels deeper than 0.1 eV were 0.4 eV from measured ones on average, and anion vacancies' 0.6 eV; formation energies were 0.5 eV off for Schottky and Frenkel pairs, nearly all in halides, and a like calculation of neutral oxygen vacancies was 0.8 eV off."}}, "run_times": {"this_property": ["Our DFT code, r²SCAN single point (10 atoms, 60 k-points): 12 s on 4 vCPUs (Intel Xeon).", "Our DFT code, HSE06 single point with band energies (10 atoms, 60 k-points, bands at 3 k-points): 2.1 min on 16 vCPUs (Intel Xeon).", "Our DFT code, r²SCAN single point with band energies (10 atoms, 144 k-points, bands at 4 k-points): 13 s on 4 vCPUs (Intel Xeon).", "Our DFT code, r²SCAN DFPT Γ-point phonons, permittivity and Born charges with their ground state (10 atoms, 96 k-points, further k-points of its own for the field's response): 77 s on 16 vCPUs (Intel Xeon).", "pydefect, finite-size charge corrections, 30 runs: 2 to 3 s each on 4 vCPUs, summing to 65 s.", "Its runs, timed or not, include those on the perfect crystal, and any on an element, but not those behind its hull of competing phases."]}}